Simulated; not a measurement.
{"formula": "Ti2NbFe3", "space_group": "P4/mmm", "property": "magnetic ground state among collinear orders", "method": {"name": "r²SCAN", "program": "dft", "known_error": "On metals of V to Ni other than oxides and halides in our tests, it told rightly whether a magnet has a net moment or is an antiferromagnet in 82 of 96, made strong magnets' net moments 14% too large on average, and gave moments to 13 of 22 that have no magnetic order. Its competing phases and elements may have used any of our builds. Put on one zero, their energies agreed within 0.13 meV per atom in nine of ten, but about one magnetic run in fifty ended in another state."}, "notes": ["The moments are spins alone, and a site's is that within a sphere whose radius is about 0.4 of its atom's shortest bond.", "A label such as Fe1 counts that element's sites, in the structure's order.", "The polarisation is averaged over about 0.1 eV.", "Moments that are too large can reverse the polarisation's sign, as they do in iron.", "r²SCAN puts the magnetic metals Cr, Fe and Co too low in energy beside many of their compounds, so one that has been made can seem unstable, most of all where that element is among its competing phases.", "In our tests r²SCAN made most magnetic metals' net moments too large, a few by over half. A weak moment can be several times too large, and even a large one may not be real."], "caution": "Some of these results are doubtful; see the notes after them.", "values": {"magnetic_order": "ferrimagnetic", "kind_of_order_is_decided_in_this_method": true, "net_moment_μB_per_formula_unit": 2.03, "magnetisation_T": 0.28, "site_moments_μB": {"Ti": -0.85, "Nb": -0.57, "Fe1": 1.92, "Fe2": 1.86}, "spin_polarisation_at_fermi_level_percent": 10, "list_of_orders": [{"order": "the ground state's order (spins opposed in all of the Fe1–Ti pairs at 2.61 Å, none of the Fe1–Fe2 pairs at 3.00 Å, none of the Fe1–Fe1 pairs at 3.03 Å and none of the Fe2–Fe2 pairs at 3.09 Å)", "energy_meV_per_magnetic_atom": 0}, {"order": "spins opposed in all of the Fe1–Ti pairs at 2.61 Å, none of the Fe1–Fe2 pairs at 3.00 Å, none of the Fe1–Fe1 pairs at 3.03 Å and all of the Fe2–Fe2 pairs at 3.09 Å", "energy_meV_per_magnetic_atom": 10.9}, {"order": "spins opposed in none of the Fe1–Fe2 pairs at 3.00 Å, half of the Fe1–Fe1 pairs at 3.03 Å and none of the Fe2–Fe2 pairs at 3.09 Å (no moment on Ti and 1.2 to 1.5 μB on Fe)", "energy_meV_per_magnetic_atom": 29}]}, "structure": {"cell": {"a": 3.028, "c": 9.095}, "sites": [["Ti", "2g", 0, 0, 0.3367], ["Nb", "1a", 0, 0, 0], ["Fe", "1d", 0.5, 0.5, 0.5], ["Fe", "2h", 0.5, 0.5, 0.1699]], "relaxed_in": "r²SCAN", "starting_structure": "a calculated one from the Alexandria database"}, "ground_state": {"method": "r²SCAN", "program": "dft", "energy_above_hull_meV_per_atom": 71}, "notes_on_the_results": {"notes": ["By their coarse meshes of k-points, the list's energies can be several meV off.", "This is the lowest state found from 34 collinear starts. The list's distances and energies, per Fe, are from rougher runs with fewer k-points, on the structure relaxed from parallel spins. Some spins of a parallel start turned over by themselves, so there is no relaxed parallel state to compare with. The list leaves out further states, from +31 up."]}}